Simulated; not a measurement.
{"formula": "Y2Ga3Al3(BO3)8", "space_group": "P1", "property": "spin–orbit splittings at the band edges", "method": {"name": "r²SCAN with spin–orbit coupling", "program": "dft", "known_error": "In our tests on 11 semiconductors with no atom heavier than tellurium, r²SCAN's split-off energies were typically 5% under the measured ones (in Carrier and Wei, arXiv:cond-mat/0403409), while its gaps are usually too narrow, and its spin splittings have had only one test against measurement (Sakano et al., arXiv:1205.3005)."}, "notes": ["The bands, and so the gap, were made self-consistent with spin–orbit coupling, with no atom moved.", "Coordinates of k are in the reciprocal axes of the conventional cell.", "The remaining notes are on the crystal's structure and ground state.", "The gap in r²SCAN is typically 20 to 30% too narrow, by our tests."], "values": {"r²SCAN_gap_without_the_coupling_eV": 5.87, "r²SCAN_gap_with_the_coupling_eV": 5.87, "valence_top_at": "zone-boundary point k = (0.5, −0.5, 0)", "conduction_bottom_at": "near k = (0.25, 0.17, 0.21)", "valence_spin_splitting_meV": 0, "valence_spin_splitting_coefficient_α_eV_Å": "under 0.05", "conduction_spin_splitting_meV": 3}, "structure": {"cell": {"a": 5.924, "b": 5.945, "c": 11.177, "alpha": 98.12, "beta": 97.99, "gamma": 104.19}, "sites": [["Y", "1a", -0.0018, -0.0009, -0.0008], ["Y", "1a", 0.4986, 0.4968, 0.499], ["Ga", "1a", 0.2219, 0.6699, 0.2254], ["Ga", "1a", 0.4483, 0.5519, 0.999], ["Ga", "1a", 0.7234, 0.1708, 0.7224], ["Al", "1a", 0.331, 0.7772, 0.7759], ["Al", "1a", 0.8307, 0.2752, 0.279], ["Al", "1a", 0.945, 0.0551, 0.499], ["B", "1a", 0.0268, 0.5854, 0.5277], ["B", "1a", 0.2493, 0.2497, 0.7476], ["B", "1a", 0.3038, 0.1929, 0.2505], ["B", "1a", 0.4159, 0.9731, 0.4731], ["B", "1a", 0.5288, 0.0815, 0.0286], ["B", "1a", 0.7516, 0.7514, 0.2531], ["B", "1a", 0.8069, 0.6966, 0.749], ["B", "1a", 0.9194, 0.4714, 0.9723], ["O", "1a", 0.0312, 0.1753, 0.6714], ["O", "1a", 0.0337, 0.7864, 0.8125], ["O", "1a", 0.1376, 0.5428, 0.0464], ["O", "1a", 0.1545, 0.3371, 0.255], ["O", "1a", 0.2095, 0.9697, 0.1833], ["O", "1a", 0.236, 0.6398, 0.6095], ["O", "1a", 0.2651, 0.1124, 0.4858], ["O", "1a", 0.3221, 0.473, 0.8188], ["O", "1a", 0.3631, 0.7601, 0.3957], ["O", "1a", 0.3827, 0.2263, 0.0154], ["O", "1a", 0.393, 0.0991, 0.7517], ["O", "1a", 0.4578, 0.8652, 0.9511], ["O", "1a", 0.5315, 0.2806, 0.3132], ["O", "1a", 0.5324, 0.68, 0.1783], ["O", "1a", 0.6401, 0.0506, 0.5421], ["O", "1a", 0.6552, 0.8387, 0.7507], ["O", "1a", 0.7146, 0.4725, 0.6826], ["O", "1a", 0.7365, 0.1366, 0.1113], ["O", "1a", 0.7748, 0.6169, 0.9838], ["O", "1a", 0.8271, 0.9737, 0.3256], ["O", "1a", 0.8654, 0.2605, 0.8935], ["O", "1a", 0.8858, 0.7353, 0.5132], ["O", "1a", 0.8919, 0.5972, 0.2538], ["O", "1a", 0.9523, 0.3633, 0.4546]], "relaxed_in": "r²SCAN", "starting_structure": "a calculated one from the Materials Project"}, "ground_state": {"method": "r²SCAN", "program": "dft", "energy_above_hull_meV_per_atom": 5, "magnetic_order": "none"}, "notes_on_the_results": {"notes": ["Without the coupling, neither edge is a threefold level that lies clear of the other bands, so no split-off energy is given.", "Spins at the valence edge: the band's two branches lie within 1 meV of each other. Near the zone-boundary point k = (0.5, −0.5, 0) they have no splitting that is linear in k, or one with a coefficient under 0.05 eV Å.", "Spins at the conduction edge: the band's two branches lie 3.1 meV apart. The edge is a valley away from the k-points at which time reversal makes them meet, so it has no linear coefficient."]}, "run_times": {"this_property": ["r²SCAN+SOC single point with band energies (40 atoms, 24 k-points, with a search for the band edges over many further k-points): 2.5 min on 16 vCPUs (AMD EPYC)."]}}